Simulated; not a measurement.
{"formula": "Ca4AgSn3", "space_group": "P4/mmm", "property": "orbital make-up of the electronic states", "method": {"name": "r²SCAN, with Löwdin's projections of the states", "program": "our DFT code", "known_error": "In our tests on 61 crystals, our DFT code and VASP agreed within 0.05 eV on a centre and 1 point on a share nine times in ten, but another choice of orbitals often changes a share by 10 to 60% of itself, and typically moves a centre by 0.1 eV, or by 0.3 for an early metal's d and 0.7 for a metal's p."}, "notes": ["Our DFT code projects the states on free atoms' orbitals, made orthogonal by Löwdin's method, and our own script averages over energy, so counts and shares are approximate.", "A shell's centre is the mean energy of the middle 80% of its filled states, over all its element's atoms, and its marks are the means around their 10% and 90% points. Its count includes its share of the bonds, so a formally empty shell has one too.", "Energies are from the Fermi level, and states are counted down to −12 eV, or −17 for Sn 5s and Sn 5p. A shell may have gaps between its marks, so its centre is a mean and needn't be a level. Weight in a distant band can pull a mark far out, and the centre too.", "Densities of states are of both spins, and are converged to about 5%, except beside narrow peaks and in dips. Those at the Fermi level are averaged over about 0.1 eV, so beside a steep edge they take in its tail.", "The rest of the states lies in shells that aren't named, such as most elements' outer s, or in no orbital, as between the atoms. Most metals' empty p shells aren't projected on, so their neighbours' counts and shares take in part of that weight.", "The empty d shell of Ca is projected on for the shares, and not for the counts.", "The d shell of Ca is wide enough to take in part of the neighbours' states, so its weight at the Fermi level can be too high.", "These states are calculated without spin–orbit coupling, which would split Sn 5p."], "structure": {"cell": {"a": 5.336, "c": 7.685}, "sites": [["Ca", "4i", 0, 0.5, 0.2444], ["Ag", "1a", 0, 0, 0], ["Sn", "1b", 0, 0, 0.5], ["Sn", "1c", 0.5, 0.5, 0], ["Sn", "1d", 0.5, 0.5, 0.5]], "relaxed_in": "r²SCAN", "starting_structure": "a calculated one from the Alexandria database"}, "values": {"filled_shells": {"Ag 4d": {"electrons_per_atom": 9.9, "centre_eV": -4.92, "lower_mark_eV": -5.0, "upper_mark_eV": -4.8}, "Sn 5s": {"electrons_per_atom": 1.7, "centre_eV": -7.29, "lower_mark_eV": -8.4, "upper_mark_eV": -4.1}, "Sn 5p": {"electrons_per_atom": 3.7, "centre_eV": -2.01, "lower_mark_eV": -3.9, "upper_mark_eV": -0.7}}, "states_at_the_fermi_level_per_eV_per_atom": 0.3, "mean_states_per_eV_per_atom_in_ranges_from_the_fermi_level": {"−1.5 to 0 eV": 0.42, "−0.3 to 0 eV": 0.23, "0 to 0.3 eV": 0.4, "0 to 1.5 eV": 0.53}, "shares_at_the_fermi_level_percent": {"Sn 5p": 49, "Ca 3d": 33, "Sn 5s": 5, "the rest": 13}, "states_at_the_fermi_level_per_eV_per_atom_of_its_element": {"Ca 3d": 0.2, "Ag 4d": 0.011, "Sn 5s": 0.039, "Sn 5p": 0.4}}, "ground_state": {"method": "r²SCAN", "program": "our DFT code", "energy_above_hull_meV_per_atom": 74, "magnetic_order": "none"}, "notes_on_the_results": {"notes": ["Within 1.5 eV of the Fermi level the density of states, per eV and atom and averaged over about 0.1 eV, is highest (0.99) at the upper end of that range. Within 1.5 eV of the Fermi level it is lowest (0.21) at −0.10 eV."]}, "run_times": {"this_property": ["Our DFT code, r²SCAN single point with density of states, 2 runs (8 atoms, 245 k-points, 1,296-point k-mesh for the density of states): 14 s each on 16 vCPUs (AMD EPYC).", "Of these, the runs added for the analysis of the shells (methods run: r²SCAN) used 3.7 vCPU-minutes.", "Of these, the runs added for the analysis of the Fermi level (methods run: r²SCAN) used 3.7 vCPU-minutes.", "A calculation may also rest on runs that weren't added for it."]}}